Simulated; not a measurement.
{"formula": "C8H6N4O8", "space_group": "P2_1/c", "property": "spin–orbit splittings at the band edges", "method": {"name": "r²SCAN with spin–orbit coupling", "program": "dft", "known_error": "In our tests on 11 semiconductors with no atom heavier than tellurium, r²SCAN's split-off energies were typically 5% under the measured ones (in Carrier and Wei, arXiv:cond-mat/0403409), while its gaps are usually too narrow, and its spin splittings have had only one test against measurement (Sakano et al., arXiv:1205.3005)."}, "notes": ["The bands, and so the gap, were made self-consistent with spin–orbit coupling, with no atom moved.", "The crystal has an inversion, which with time reversal keeps every level twofold, so no band's spins are split.", "Coordinates of k are in the reciprocal axes of the conventional cell.", "The remaining notes are on the crystal's structure and ground state.", "In a crystal of molecules, the gap in r²SCAN+rVV10 was typically 35 to 45% narrower than by G₀W₀ in our tests."], "caution": "The crystal's structure or ground state is in some doubt; see the notes after the results.", "values": {"r²SCAN_gap_without_the_coupling_eV": 3.79, "r²SCAN_gap_with_the_coupling_eV": 3.79, "valence_top_at": "Γ", "conduction_bottom_at": "near k = (0.5, 0.33, 0)", "valence_spin_splitting_meV": 0, "valence_spin_splitting_coefficient_α_eV_Å": 0, "conduction_spin_splitting_meV": 0, "conduction_spin_splitting_coefficient_α_eV_Å": 0}, "structure": {"cell": {"a": 5.778, "b": 5.453, "c": 17.647, "beta": 101.05}, "sites": [["C", "4e", 0.0221, 0.1876, 0.1365], ["C", "4e", 0.1751, 0.1739, 0.5934], ["C", "4e", 0.3533, 0.241, 0.5578], ["C", "4e", 0.4109, 0.0208, 0.5231], ["H", "4e", 0.0447, -0.009, 0.1305], ["H", "4e", 0.1624, 0.7364, 0.3836], ["H", "4e", 0.4251, 0.0774, 0.0559], ["O", "4e", 0.0597, 0.245, 0.7172], ["O", "4e", 0.1285, 0.5675, 0.0821], ["O", "4e", 0.2825, 0.1953, 0.3299], ["O", "4e", 0.3786, 0.0113, 0.2309], ["N", "4e", 0.2601, 0.1421, 0.2629], ["N", "4e", 0.2786, 0.6637, 0.0373]], "relaxed_in": "r²SCAN+rVV10", "starting_structure": "a measured one from the Crystallography Open Database"}, "ground_state": {"method": "r²SCAN+rVV10", "program": "dft", "energy_above_hull_meV_per_atom": 668, "magnetic_order": "none"}, "notes_on_the_results": {"notes": ["Without the coupling, neither edge is a threefold level that lies clear of the other bands, so no split-off energy is given.", "The remaining notes are on the crystal's structure and ground state.", "Its volume ends 8% smaller and its cell's a ends 7% shorter than in the measured structure from which it began. The calculation leaves out thermal and zero-point expansion."]}, "run_times": {"this_property": ["r²SCAN single point, 2 runs (52 atoms): 9 s (18 k-points) and 27 s (80 k-points) on 16 vCPUs (Intel Xeon).", "r²SCAN single point with band energies, 2 runs (52 atoms, 18 k-points): 16 s (bands at 36 k-points) and 37 s (bands at 54 k-points) on 16 vCPUs (Intel Xeon).", "r²SCAN+SOC single point with band energies (52 atoms, 18 k-points, with a search for the band edges over many further k-points): 37 s on 16 vCPUs (Intel Xeon).", "Together these used 34 vCPU-minutes."]}}